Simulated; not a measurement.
{"material": "amorphous SiO₂/largely crystalline HfO₂ with an oxide layer of 50% Dy and 50% Ge", "family": "dipole layers between amorphous silica and largely crystalline hafnia", "design": {"dopant": "Ge", "codopant": "Dy", "share": 50}, "added_cations_1e14_per_cm2": {"Dy": 3.63, "Ge": 3.63}, "method": "Learned potentials made this structure. NEP89 quenched the two films, and PET-MAD relaxed them, and then, with every mass set to 25 u, melted the middle of the stack at 5000 K, held it at 3200 K for 4.5 ps, cooled it to 1400 K in 9 ps and then to 100 K, and relaxed it. r²SCAN in our DFT code at 500 eV (PAW, Γ point, dipole correction) then relaxed it for up to 12 steps, towards 0.12 eV/Å. Atoms tagged 0 stayed where the potentials put them, and those tagged 2 moved as one body. The undoped stacks' and crystalline oxides' values were calculated beforehand in our DFT code, with the same PAW files. A threshold shift is the vacuum step of a blank, which is the same stack with a layer of HfO₂, less this stack's. The learned potential is poor for open 4f shells, so it melted Y in place of Dy, and only the DFT relaxation tells the two apart. There Dy is trivalent, with its 4f electrons held in the core, so their levels are left out of the gap.", "check_against_measurements": "This method missed its check: for six elements, differences between mean shifts were 0.32 V off, where 0.25 was allowed and predicting no change gives 0.44. That supports a large change's direction, and not its size. The other quantities are unchecked. Measured with Dy alone, in other stacks: about −0.25 V from a 1 nm cap, of which an unknown share reached the interface (Van Elshocht et al., Journal of Vacuum Science and Technology B 27, 209, 2009). No measured shift was compared for Ge.", "limits": "There is no silicon channel, gate metal or fixed charge, and the layer was put at the interface by hand. The potentials have no explicit long-range electrostatics. PET-MAD's energies favour large dipoles more than r²SCAN's do, so it probably exaggerates differences between layers. The slab's free faces can set its gap. The melt's height is fixed by an assumed volume for each oxide, which the added thickness mostly repeats.", "note": "This is one small glass. Its step scatters from glass to glass by 0.6 to 1.2 V, depending on the layer, so only the mean of many is a prediction. A state's shares are as our DFT code divides it among the atoms, and another division would give other shares.", "caution": "Some of these results are doubtful; see the notes after them.", "zero_of_the_shifts": "The blank only adds HfO₂ to HfO₂, which should shift nothing, yet its vacuum step lies 0.26 ± 0.05 V from that of the stack with no layer, for an unknown cause. So the zero of these shifts is unsure by about that much, and those from the blank were mostly more negative than the measured ones. This layer's mean shift is negative from the blank and positive from the stack with no layer, so the calculation doesn't show which way it moves a threshold.", "threshold_shift_of_all_cells_V": {"mean": -0.188, "standard_error": 0.068, "cells": 127, "mean_from_the_stack_with_no_layer": 0.074}, "r2SCAN": {"vacuum_step_hafnia_less_silica_eV": -0.201, "slab_gap_eV": 3.05, "highest_filled_state_shares": {"Si": 0.0, "O": 0.95, "Hf": 0.05, "Dy": 0.0, "Ge": 0.0}, "lowest_empty_state_shares": {"Si": 0.03, "O": 0.62, "Hf": 0.05, "Dy": 0.07, "Ge": 0.22}, "threshold_shift_V": -1.578, "largest_force_left_eV_per_angstrom": 0.032, "dopants": {"Dy": {"effective_coordination_number": 4.81, "oxygen_bond_angstrom": 2.219, "share_of_its_oxygens_on_Si": 0.32, "share_of_its_oxygens_on_Hf": 0.68}, "Ge": {"effective_coordination_number": 3.94, "oxygen_bond_angstrom": 1.751, "share_of_its_oxygens_on_Si": 0.31, "share_of_its_oxygens_on_Hf": 0.38}}, "Si_O_Si_bridges": 41, "oxygens_on_one_Si": 14, "O_O_bonds": 0}, "structure_from_the_learned_potentials": {"cell_angstrom": [10.5, 10.5, 29.0], "elements": "Si O O Si O O O O O O O O O O Si O O O O Si O Si O Si O O O Si O O Si O Si Si O O O O O Si O O Si Si Si Si Si O O O O O O Si Si O O O Si Si Si Si O O O O O O Si Si O O O O O Hf O O Hf Hf O O O Hf Hf O Hf O Hf O O Hf O O O O O O O O O O Hf Hf O Hf O Hf Hf Hf O O Hf O O O O O O O O Hf O O O O O O Hf O O Hf O Hf Hf O Hf O Hf Hf Hf O O O Dy O Ge O O Dy O O Dy Dy O O O O O Ge O O Ge O Ge O", "tags": "0110000011001011011111110101001001100110111010111110011011000011000001101222211212122212221112222212212111211111211122111211212112221111222121221111111111111111111111", "positions_angstrom": [[5.218, 5.362, 7.894], [9.828, 5.635, 10.097], [7.947, 3.918, 9.224], [4.324, 3.213, 6.006], [1.137, 1.319, 5.821], [6.629, 0.207, 6.024], [0.399, 10.289, 7.976], [4.559, 6.758, 7.336], [1.505, 5.076, 9.126], [2.812, 1.052, 12.254], [2.836, 3.386, 5.364], [2.194, 7.564, 6.551], [0.892, 7.891, 9.601], [7.838, 1.337, 8.141], [1.167, 3.453, 9.057], [7.836, 6.668, 9.084], [4.456, 1.588, 6.134], [9.083, 9.032, 9.714], [4.926, 7.208, 11.431], [9.684, 0.92, 11.63], [5.231, 5.383, 9.511], [4.017, 10.154, 9.225], [2.848, 0.703, 9.56], [6.38, 5.981, 16.152], [0.028, 6.51, 5.403], [8.78, 10.304, 12.405], [10.154, 7.907, 7.556], [0.84, 6.304, 10.007], [5.563, 3.87, 5.129], [4.366, 4.037, 7.428], [2.021, 1.236, 10.866], [4.326, 9.26, 6.183], [7.028, 4.199, 5.831], [8.738, 5.329, 8.877], [8.282, 7.276, 11.707], [3.38, 8.829, 8.548], [7.637, 2.713, 6.04], [4.516, 9.786, 10.744], [8.647, 7.314, 17.485], [1.472, 2.885, 6.1], [3.708, 4.952, 11.704], [6.695, 8.701, 10.175], [5.548, 8.672, 11.271], [0.607, 7.782, 6.233], [2.477, 5.656, 12.501], [0.201, 0.11, 6.354], [8.06, 7.843, 10.212], [6.343, 5.042, 11.936], [4.478, 3.569, 17.573], [7.709, 5.862, 15.19], [0.119, 8.857, 15.928], [1.792, 2.91, 7.692], [9.182, 0.542, 6.043], [5.08, 5.6, 11.113], [8.618, 2.408, 9.166], [9.522, 5.233, 7.453], [6.659, 2.866, 16.285], [1.718, 2.79, 10.432], [10.381, 8.952, 8.789], [7.81, 1.194, 6.539], [5.103, 0.162, 6.576], [3.623, 8.076, 7.122], [10.147, 2.854, 8.853], [8.658, 1.69, 10.63], [5.194, 0.178, 8.183], [0.514, 9.245, 5.519], [6.644, 5.122, 7.126], [0.252, 3.848, 5.627], [9.777, 5.136, 5.865], [1.137, 4.625, 14.801], [8.244, 3.042, 13.931], [8.309, 4.967, 5.144], [5.298, 2.603, 13.972], [5.39, 8.5, 22.046], [5.391, 5.781, 21.861], [1.893, 7.036, 23.443], [1.892, 5.782, 21.861], [8.774, 10.094, 17.702], [5.563, 5.865, 19.769], [5.388, 1.78, 23.435], [9.045, 2.351, 18.307], [3.638, 0.487, 23.799], [5.822, 7.524, 16.285], [7.139, 9.618, 22.332], [0.14, 4.373, 22.349], [1.887, 3.255, 22.053], [7.317, 3.474, 18.229], [7.136, 2.927, 23.869], [8.887, 1.78, 23.437], [8.889, 3.258, 22.056], [9.446, 0.846, 15.343], [3.351, 10.371, 16.969], [2.59, 6.979, 16.633], [7.139, 8.182, 23.865], [1.883, 0.532, 21.848], [8.894, 5.786, 21.868], [8.886, 0.533, 21.848], [1.892, 8.502, 22.045], [7.148, 7.121, 19.688], [0.137, 2.927, 23.87], [5.388, 0.529, 21.847], [2.32, 9.126, 18.292], [3.639, 4.37, 22.342], [1.827, 0.236, 19.649], [8.985, 4.834, 18.067], [9.049, 6.179, 19.597], [3.641, 8.184, 23.864], [2.16, 7.099, 18.549], [3.091, 3.331, 18.916], [9.398, 7.318, 15.729], [1.805, 4.712, 18.238], [4.032, 4.353, 20.235], [5.39, 7.034, 23.444], [5.16, 9.952, 17.824], [7.116, 4.453, 20.073], [3.61, 9.927, 20.325], [7.136, 0.486, 23.804], [3.643, 5.739, 23.816], [1.148, 0.618, 17.317], [5.103, 5.371, 15.293], [0.172, 5.898, 15.087], [3.64, 9.618, 22.328], [1.47, 4.568, 13.207], [3.615, 1.45, 15.652], [7.141, 5.739, 23.822], [0.282, 7.034, 19.279], [8.891, 8.505, 22.054], [0.081, 10.021, 20.165], [0.082, 3.668, 18.582], [5.39, 3.254, 22.05], [0.148, 5.74, 23.825], [1.886, 1.78, 23.436], [6.762, 0.48, 14.425], [3.892, 7.256, 15.304], [5.274, 0.424, 19.656], [0.254, 3.319, 15.288], [0.141, 9.62, 22.33], [0.135, 0.485, 23.805], [8.893, 7.037, 23.45], [4.264, 3.441, 15.67], [7.139, 4.372, 22.347], [3.544, 1.285, 18.628], [3.637, 2.928, 23.865], [0.144, 8.183, 23.864], [7.016, 8.632, 18.028], [6.391, 5.351, 17.657], [7.602, 9.68, 13.518], [4.008, 6.916, 19.223], [8.196, 8.396, 14.466], [8.02, 5.558, 12.947], [10.344, 1.907, 12.766], [6.976, 9.826, 20.023], [4.253, 0.516, 13.712], [8.716, 0.676, 19.644], [1.317, 2.264, 19.447], [6.008, 9.267, 12.751], [0.547, 0.429, 10.879], [3.036, 6.686, 13.621], [2.56, 4.377, 15.501], [9.802, 2.223, 14.372], [6.579, 1.888, 19.23], [1.514, 6.398, 11.457], [6.858, 2.24, 14.69], [10.283, 4.525, 20.254], [10.194, 10.367, 16.684], [3.746, 9.304, 15.214]]}, "structure_after_r2SCAN": {"cell_angstrom": [10.5, 10.5, 29.0], "elements": "Si O O Si O O O O O O O O O O Si O O O O Si O Si O Si O O O Si O O Si O Si Si O O O O O Si O O Si Si Si Si Si O O O O O O Si Si O O O Si Si Si Si O O O O O O Si Si O O O O O Hf O O Hf Hf O O O Hf Hf O Hf O Hf O O Hf O O O O O O O O O O Hf Hf O Hf O Hf Hf Hf O O Hf O O O O O O O O Hf O O O O O O Hf O O Hf O Hf Hf O Hf O Hf Hf Hf O O O Dy O Ge O O Dy O O Dy Dy O O O O O Ge O O Ge O Ge O", "tags": "0110000011001011011111110101001001100110111010111110011011000011000001101222211212122212221112222212212111211111211122111211212112221111222121221111111111111111111111", "positions_angstrom": [[5.218, 5.362, 7.894], [9.772, 5.637, 10.08], [7.901, 3.947, 9.183], [4.324, 3.213, 6.006], [1.137, 1.319, 5.821], [6.629, 0.207, 6.024], [0.399, 10.289, 7.976], [4.559, 6.758, 7.336], [1.43, 5.116, 9.021], [2.726, 1.116, 12.144], [2.836, 3.386, 5.364], [2.194, 7.564, 6.551], [0.864, 7.91, 9.61], [7.838, 1.337, 8.141], [1.11, 3.492, 9.005], [7.818, 6.71, 9.016], [4.456, 1.588, 6.134], [9.043, 9.073, 9.642], [4.929, 7.237, 11.408], [9.666, 0.978, 11.545], [5.234, 5.398, 9.5], [3.995, 10.175, 9.21], [2.825, 0.739, 9.479], [6.233, 6.228, 15.871], [0.028, 6.51, 5.403], [8.783, 10.341, 12.288], [10.154, 7.907, 7.556], [0.779, 6.308, 9.948], [5.563, 3.87, 5.129], [4.366, 4.037, 7.428], [1.962, 1.284, 10.76], [4.326, 9.26, 6.183], [7.028, 4.199, 5.831], [8.693, 5.353, 8.846], [8.244, 7.362, 11.632], [3.38, 8.829, 8.548], [7.637, 2.713, 6.04], [4.474, 9.818, 10.734], [8.444, 7.537, 17.294], [1.472, 2.885, 6.1], [3.712, 4.973, 11.667], [6.63, 8.729, 10.073], [5.536, 8.706, 11.228], [0.607, 7.782, 6.233], [2.439, 5.653, 12.414], [0.201, 0.11, 6.354], [8.011, 7.9, 10.136], [6.376, 5.071, 11.885], [4.408, 3.795, 17.318], [7.585, 6.05, 14.955], [0.047, 8.924, 15.843], [1.792, 2.91, 7.692], [9.182, 0.542, 6.043], [5.093, 5.627, 11.106], [8.582, 2.448, 9.133], [9.522, 5.233, 7.453], [6.497, 3.113, 15.975], [1.664, 2.847, 10.373], [10.381, 8.952, 8.789], [7.81, 1.194, 6.539], [5.103, 0.162, 6.576], [3.623, 8.076, 7.122], [10.103, 2.877, 8.779], [8.61, 1.776, 10.605], [5.194, 0.178, 8.183], [0.514, 9.245, 5.519], [6.644, 5.122, 7.126], [0.252, 3.848, 5.627], [9.777, 5.136, 5.865], [1.06, 4.702, 14.682], [8.242, 3.185, 13.744], [8.309, 4.967, 5.144], [5.238, 2.761, 13.672], [5.177, 8.817, 21.727], [5.178, 6.098, 21.542], [1.68, 7.353, 23.124], [1.679, 6.099, 21.542], [8.607, 10.306, 17.443], [5.351, 6.155, 19.469], [5.175, 2.097, 23.116], [8.843, 2.628, 17.993], [3.425, 0.804, 23.48], [5.69, 7.772, 15.993], [6.926, 9.935, 22.013], [-0.073, 4.69, 22.03], [1.674, 3.572, 21.734], [7.122, 3.75, 17.944], [6.924, 3.245, 23.55], [8.674, 2.097, 23.118], [8.677, 3.576, 21.737], [9.355, 0.878, 15.069], [3.184, 10.61, 16.704], [2.425, 7.199, 16.378], [6.926, 8.499, 23.546], [1.67, 0.849, 21.529], [8.681, 6.104, 21.548], [8.674, 0.85, 21.529], [1.679, 8.819, 21.726], [6.908, 7.422, 19.407], [-0.075, 3.244, 23.551], [5.175, 0.846, 21.528], [2.132, 9.382, 18.024], [3.427, 4.687, 22.022], [1.63, 0.541, 19.346], [8.802, 5.106, 17.708], [8.81, 6.449, 19.283], [3.428, 8.501, 23.545], [1.944, 7.374, 18.283], [2.903, 3.633, 18.564], [9.309, 7.41, 15.61], [1.608, 5.029, 17.954], [3.816, 4.624, 19.91], [5.178, 7.351, 23.125], [4.981, 10.21, 17.539], [6.949, 4.766, 19.761], [3.414, 10.242, 20.011], [6.924, 0.803, 23.485], [3.43, 6.056, 23.497], [0.984, 0.843, 17.02], [4.973, 5.595, 15.018], [0.028, 5.946, 14.85], [3.428, 9.936, 22.009], [1.447, 4.548, 13.105], [3.544, 1.661, 15.379], [6.928, 6.056, 23.503], [0.058, 7.298, 18.98], [8.678, 8.822, 21.735], [-0.118, 10.33, 19.842], [-0.118, 3.956, 18.255], [5.177, 3.572, 21.731], [-0.065, 6.057, 23.506], [1.674, 2.097, 23.117], [6.709, 0.666, 14.222], [3.751, 7.477, 15.085], [5.079, 0.722, 19.358], [0.184, 3.395, 15.198], [-0.071, 9.938, 22.011], [-0.078, 0.803, 23.486], [8.68, 7.354, 23.131], [4.228, 3.622, 15.417], [6.927, 4.69, 22.028], [3.351, 1.564, 18.303], [3.425, 3.245, 23.546], [-0.068, 8.5, 23.544], [6.826, 8.912, 17.757], [6.21, 5.626, 17.378], [7.589, 9.82, 13.433], [3.8, 7.202, 18.944], [8.171, 8.584, 14.43], [8.103, 5.601, 12.832], [10.343, 1.989, 12.639], [6.776, 10.128, 19.716], [4.23, 0.646, 13.524], [8.515, 0.965, 19.34], [1.141, 2.563, 19.092], [6.024, 9.323, 12.674], [0.493, 0.473, 10.747], [2.906, 6.772, 13.465], [2.47, 4.508, 15.41], [9.766, 2.312, 14.229], [6.388, 2.182, 18.945], [1.467, 6.362, 11.371], [6.784, 2.433, 14.412], [10.05, 4.794, 19.925], [10.067, 10.474, 16.476], [3.6, 9.513, 14.968]]}, "notes_on_the_results": {"known_limit": "Where our DFT code holds a lanthanide's 4f shell in the core, it uses pslibrary's PAW files with an added f projector. That projector was set by agreement with VASP, so a repeat in VASP isn't wholly independent. "}, "run_times": ["melt and quench of 2 cells with the learned potential PET-MAD, 64 runs (166 atoms): 1,964 to 5,375 s each on 4 vCPUs (AMD EPYC, Intel Xeon).", "r²SCAN relaxation in our DFT code, 128 runs (166 atoms): 105 to 1,311 s each on 16 vCPUs (AMD EPYC, Intel Xeon).", "HSE06 single point in our DFT code, 4 runs (166 atoms): 472 to 553 s each on 16 vCPUs (AMD EPYC)."]}